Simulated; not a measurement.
{"formula": "BiAs2S4", "space_group": "P1", "property": "Seebeck coefficient against doping and temperature", "of": {"carriers": "electrons"}, "method": {"name": "Boltzmann equation at a constant relaxation time, on r²SCAN's bands with spin–orbit coupling and without rVV10", "program": "The DFT code and BoltzTraP2 26.3.1", "known_error": "In our only tests with gaps over 1 eV in r²SCAN, on three oxides and TiCoSb, whose gaps reach 2.2 eV, it fell short of all 14 measured coefficients, typically by a third."}, "notes": ["BoltzTraP2 interpolated the bands from 597 k-points that symmetry leaves distinct, and misses further points near the edges by about 1 meV.", "Each mass is that of one parabolic band with as many electrons and the same conductivity or Seebeck coefficient. Those are of the electrons alone, and count the undoped crystal's own among them.", "The values without an axis are for grains of all orientations side by side. In so low a symmetry the axes are the conductivity's principal ones, which are found anew at each doping and temperature.", "While one sign of carrier conducts, the coefficient depends on how the relaxation time changes with energy, and not on its length. The second set of values has scattering in proportion to the density of states, which in doped crystals missed measurements by more, nearly always falling short, and sometimes had the wrong sign.", "The highest power factor is sought among the dopings of 10¹⁷ to 10²¹ per cm³ that give the coefficient the carriers' own sign, and leave the Fermi level within 0.5 eV of the gap.", "Doping only moves the Fermi level in the static crystal's bands, which is crude at 10²¹ per cm³. Phonon drag and polarons are left out, and whether the crystal can be so doped or so heated isn't calculated.", "The remaining notes are on the crystal's structure and ground state.", "Without spin–orbit coupling, the gap in r²SCAN+rVV10 of a compound of Pb, Bi or Po can be far wider than the real one, as it is in PbTe and Bi₂Te₃.", "With spin–orbit coupling a gap in r²SCAN+rVV10 is usually too narrow, so it needn't be nearer the real one than the gap without."], "caution": "Some of these results are doubtful; see the notes after them.", "structure": {"cell": {"a": 7.033, "b": 7.358, "c": 7.817, "alpha": 98.87, "beta": 109.88, "gamma": 108.39}, "sites": [["Bi", "1a", 0, 0, 0], ["Bi", "1a", 0.2053, 0.4585, 0.7309], ["As", "1a", 0.1472, 0.7736, 0.4078], ["As", "1a", 0.626, 0.3143, 0.3332], ["As", "1a", 0.6443, 0.2437, 0.8476], ["As", "1a", 0.6498, 0.6596, 0.4596], ["S", "1a", 0.2532, 0.7986, 0.1764], ["S", "1a", 0.3595, 0.2219, 0.5792], ["S", "1a", 0.3915, 0.2979, 0.0425], ["S", "1a", 0.5547, 0.9369, 0.8821], ["S", "1a", 0.8205, 0.8031, 0.2839], ["S", "1a", 0.863, 0.1572, 0.693], ["S", "1a", 0.9212, 0.6924, 0.7318], ["S", "1a", 0.9773, 0.4051, 0.3378]], "relaxed_in": "r²SCAN+rVV10", "starting_structure": "a calculated one from the Alexandria database"}, "values": {"net_doping_per_cm3": [1e+18, 1e+19, 1e+20, 1e+21], "seebeck_coefficient_microvolt_per_K": {"300 K": [-540, -343, -157, -50], "600 K": [-632, -434, -241, -80], "900 K": [-495, -480, -287, -105]}, "seebeck_coefficient_with_scattering_by_density_of_states_microvolt_per_K": {"300 K": [-492, -294, -106, -28], "600 K": [-573, -376, -182, -43], "900 K": [-504, -427, -234, -66]}, "seebeck_coefficient_by_axis_microvolt_per_K": {"best conducting": {"300 K": [-538, -341, -155, -43], "600 K": [-628, -430, -237, -76], "900 K": [-580, -477, -283, -102]}, "second": {"300 K": [-536, -339, -153, -64], "600 K": [-636, -438, -247, -86], "900 K": [-471, -484, -292, -104]}, "third": {"300 K": [-571, -373, -181, -48], "600 K": [-650, -453, -257, -88], "900 K": [-129, -486, -303, -124]}}, "conductivity_over_relaxation_time_1e18_per_ohm_m_s": {"300 K": [0.029, 0.29, 2.7, 15], "600 K": [0.021, 0.21, 2.0, 14], "900 K": [0.024, 0.16, 1.6, 12]}, "conductivity_over_relaxation_time_by_axis_1e18_per_ohm_m_s": {"best conducting": {"300 K": [0.058, 0.58, 5.3, 28], "600 K": [0.042, 0.41, 3.9, 25], "900 K": [0.042, 0.31, 3.0, 22]}, "second": {"300 K": [0.024, 0.24, 2.1, 14], "600 K": [0.017, 0.17, 1.6, 12], "900 K": [0.02, 0.14, 1.3, 10]}, "third": {"300 K": [0.0057, 0.057, 0.59, 3.9], "600 K": [0.0051, 0.051, 0.5, 3.6], "900 K": [0.0086, 0.043, 0.41, 3.3]}}, "undoped_seebeck_coefficient_microvolt_per_K": {"600 K": -218, "900 K": -186}, "undoped_seebeck_coefficient_with_scattering_by_density_of_states_microvolt_per_K": {"600 K": -357, "900 K": -304}, "undoped_seebeck_coefficient_by_axis_microvolt_per_K": {"best conducting": {"600 K": -556, "900 K": -416}, "second": {"600 K": -105, "900 K": -125}, "third": {"600 K": 490, "900 K": 314}}, "undoped_conductivity_over_relaxation_time_1e18_per_ohm_m_s": {"600 K": 0.00035, "900 K": 0.015}, "undoped_conductivity_over_relaxation_time_by_axis_1e18_per_ohm_m_s": {"best conducting": {"600 K": 0.00053, "900 K": 0.023}, "second": {"600 K": 0.00031, "900 K": 0.014}, "third": {"600 K": 0.0002, "900 K": 0.0091}}, "undoped_carriers_of_each_sign_per_cm3": {"600 K": 1e+16, "900 K": 6e+17}, "fermi_level_above_the_conduction_band_bottom_eV": {"300 K": [-0.1, -0.04, 0.03, 0.17], "600 K": [-0.27, -0.15, -0.02, 0.16], "900 K": [-0.44, -0.28, -0.09, 0.14]}, "conductivity_mass_in_electron_masses": {"300 K": [0.96, 0.97, 1.1, 1.9], "600 K": [1.3, 1.3, 1.4, 2.1], "900 K": [1.7, 1.7, 1.8, 2.4]}, "seebeck_mass_in_electron_masses": {"300 K": [1.4, 1.4, 1.4, 1.7], "600 K": [1.5, 1.5, 1.5, 1.4], "900 K": [1.4, 1.4, 1.4, 1.3]}, "highest_power_factor_over_relaxation_time_1e10_W_per_m_K2_s": {"300 K": 6.5, "600 K": 13, "900 K": 17}, "doping_at_that_power_factor_per_cm3": {"300 K": 1e+20, "600 K": 3e+20, "900 K": 4e+20}, "seebeck_coefficient_at_that_power_factor_microvolt_per_K": {"300 K": -159, "600 K": -168, "900 K": -181}, "gap_of_these_bands_eV": 1.02}, "ground_state": {"method": "r²SCAN+rVV10", "program": "dft", "energy_above_hull_meV_per_atom": 90, "magnetic_order": "none"}, "notes_on_the_results": {"notes": ["The undoped crystal's own electrons and holes change the coefficient by 10 μV/K or more up to 10¹⁸ per cm³ at 900 K, and the second set's often at heavier doping and lower temperature too. Those values hang on the gap, and on giving electrons and holes the same relaxation time. r²SCAN usually makes a gap too narrow. HSE06 gives these bands a gap of 1.36 eV.", "The bands have a gap of 1.02 eV, against a gap of 1.46 eV without spin–orbit coupling.", "Within 0.3 eV of their bottom, the conduction bands have minima at a point near k = (0.15, 0.13, −0.57) (2 valleys, in one spin–orbit branch) and at the zone-boundary point k = (0.5, 0, 0) (one valley, in one spin–orbit branch, 0.26 eV higher). Here k is in the reciprocal axes of the conventional cell. Valleys with a barrier of under 15 meV between them count as one. Where the coupling parts the spins, a valley that is named for a point may lie beside it.", "The undoped values hang on the gap, and the coefficient above all on the assumption that electrons and holes have the same relaxation time. At 600 K they hold only for a perfect crystal, since a real one's defects can outnumber so few carriers. At 300 K the gap is too wide for the sums to give them."]}, "run_times": {"this_property": ["r²SCAN single point (14 atoms, 36 k-points): 15 s on 4 vCPUs (AMD EPYC).", "r²SCAN single point (14 atoms, 120 k-points): 14 s on 16 vCPUs (AMD EPYC).", "r²SCAN single point with band energies, 3 runs (14 atoms, 36 k-points): from 13 s (bands at 45 k-points) to 21 s (bands at 141 k-points) on 16 vCPUs (AMD EPYC), summing to 49 s.", "r²SCAN single point with band energies (14 atoms, 36 k-points, bands at 15 k-points): 21 s on 4 vCPUs (AMD EPYC).", "r²SCAN+SOC single point with band energies, 5 runs (14 atoms, 36 k-points): from 57 s (bands at 61 k-points) to 2.3 min (bands at 151 k-points) on 16 vCPUs (AMD EPYC), summing to 7.8 min.", "BoltzTraP2, band interpolation and Boltzmann transport (14 atoms, 20 bands, 597 irreducible k-points): 8 s on 4 vCPUs (Intel Xeon).", "BoltzTraP2, band interpolation and search for valleys (14 atoms, 20 bands, 597 irreducible k-points): 5 s on 4 vCPUs (Intel Xeon).", "Together these used 2.4 vCPU-hours."]}}